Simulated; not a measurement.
{"formula": "SnO1.738S0.262", "space_group": "P4_2/mnm", "property": "random alloy", "of": {"alloy": "Sn(O1-xSx)2", "x": 0.131}, "method": {"name": "r²SCAN on a special quasirandom cell of 126 atoms, at 0 K and without the entropy of mixing; the gap is HSE06's without spin–orbit coupling, self-consistent on one k-point, plus what a dense mesh adds in the end members, and with degenerate band edges averaged", "program": "The DFT code, and icet 4.0 for the arrangement", "known_error": "In our tests on 31 oxides and halides of Zn, Cd, Ga, In, Ge, Sn or Sb, HSE06's gap was nearly always narrower than the measured one, by 0.55 eV on average."}, "notes": ["The distances are means over each shared site's 3 nearest atoms."], "structure": {"cell": {"a": 4.941, "c": 3.272}, "sites": [["Sn", "2a", 0, 0, 0], [{"O": 0.869, "S": 0.131}, "4f", 0.3071, 0.3071, 0]], "relaxed_in": "r²SCAN", "starting_structure": "one between the relaxed SnO2 and SnS2, both begun in the structure of SnO2, which is a measured one from the Crystallography Open Database"}, "values": {"band_gap_eV": 1.19, "band_gap_with_spin_orbit_eV": 1.19, "gap_type": null, "bowing_at_this_x_eV": null, "end_members_gaps_in_this_structure_eV": {"SnO2": 2.84}, "mixing_energy_meV_per_atom": 138.0, "interaction_parameter_eV_per_shared_site": 1.819, "formation_energy_eV_per_atom": -1.527, "density_g_per_cm3": 6.44, "volume_Å3_per_atom": 13.31, "volume_above_vegards_law_percent": 0.0, "mean_nearest_neighbour_distances_Å": {"Sn–O": 2.1, "Sn–S": 2.4}}, "ground_state": {"method": "r²SCAN", "program": "dft", "energy_above_hull_meV_per_atom": 161}, "notes_on_the_results": {"notes": ["The valence top has only 7% of its weight at Γ. So the gap is neither direct nor indirect, and may be that of an impurity level within SnO2's gap.", "The bowing has no value, since SnS2 has no gap in this structure.", "By a learned potential, SnS2 would distort in this structure and gain 17 meV per atom. Its energy and volume leave that out, while the alloy's cell was free to distort, so the mixing energy may be too low, and the departure from Vegard's law may be the distortion's.", "Among measured and predicted phases the hull is of SnO2 (P4_2/mnm) and SnS2 (P-3m1), and lies 23 meV per atom below the end members in this structure, from which the mixing energy is taken.", "The structure is the supercell's average, in SnO2's symmetry, and the atoms lie up to 0.83 Å from its sites. A learned potential took the relaxation's first steps, and DFT finished it.", "The formation energy is relative to grey Sn, O₂ molecules and orthorhombic S₈."]}, "run_times": {"this_property": ["r²SCAN single point, 4 runs (6 atoms): from 4 s (72 k-points) to 11 s (168 k-points) on 4 vCPUs, summing to 29 s.", "r²SCAN relaxation (6 atoms, 175 k-points, 5 steps): 5 s on 4 vCPUs (Intel Xeon).", "r²SCAN single point with band energies, 2 runs (6 atoms, 175 k-points): 4 s (bands at 3 k-points) and 9 s (bands at 93 k-points) on 4 vCPUs (Intel Xeon).", "r²SCAN+SOC single point with band energies (6 atoms, 72 k-points, bands at 9 k-points): 6 s on 4 vCPUs (Intel Xeon).", "The learned potential PET-MAD, first guess at the structure, which DFT may not use (6 atoms): 14 s on 4 vCPUs (AMD EPYC).", "r²SCAN single point, 5 runs (6 atoms): from 3 s (80 k-points, light settings) to 6 s (168 k-points) on 4 vCPUs (Intel Xeon), summing to 24 s.", "r²SCAN relaxation (6 atoms, 128 k-points, 5 steps): 7 s on 4 vCPUs (Intel Xeon).", "r²SCAN relaxation (126 atoms, 2×2×2 k-mesh, 6 steps): 2.1 min on 16 vCPUs (Intel Xeon).", "r²SCAN single point with band energies, 4 runs (6 atoms): from 3 s (21 k-points, bands at 3 k-points) to 6 s (144 k-points, bands at 24 k-points) on 4 vCPUs (Intel Xeon), summing to 21 s.", "r²SCAN single point with band energies, 2 runs: 6 s (6 atoms, 144 k-points, bands at 487 k-points) and 65 s (126 atoms, 1 k-point, bands at 9 k-points) on 16 vCPUs.", "The learned potential PET-MAD, relaxations of the shaken end members, with the choice of their supercell (126 atoms): 95 s on 4 vCPUs (Intel Xeon).", "HSE06 single point with band energies, 3 runs (6 atoms, bands at 3 k-points): from 6 s (21 k-points) to 10 s (175 k-points) on 16 vCPUs (Intel Xeon), summing to 24 s.", "icet and the learned potential PET-MAD, search for a special quasirandom structure, and its relaxation to start DFT from (126 atoms): 1.7 min on 4 vCPUs (Intel Xeon).", "r²SCAN+SOC single point with band energies (6 atoms, 21 k-points, bands at 3 k-points): 5 s on 4 vCPUs (Intel Xeon).", "r²SCAN+SOC single point with band energies (126 atoms, 1 k-point, bands at 1 k-point): 45 s on 16 vCPUs (AMD EPYC).", "HSE06 single point with unfolded bands (126 atoms, 1 k-point, bands at 3 k-points): 33 min on 16 vCPUs (Intel Xeon).", "Together these used 10 vCPU-hours.", "Of these, the runs added for a random alloy's supercell (methods run: r²SCAN, a learned potential, HSE06, r²SCAN+SOC) used 10 vCPU-hours.", "A calculation may also rest on runs that weren't added for it.", "Its runs, timed or not, include those on its pure end members."]}}